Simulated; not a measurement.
{"formula": "GeS", "space_group": "Pnma", "property": "barrier to an ion's migration", "of": {"ion": "Ge", "charge": 2, "mechanism": "vacancy", "path": "the easiest"}, "method": {"name": "r²SCAN+rVV10 in a supercell, on paths from nudged elastic bands in the learned potential PET-MAD", "program": "The DFT code, with UPET 0.3.1 and ASE 3.30 for the paths", "known_error": "For doubly charged ions in crystals without moments we have compared only four barriers with measurements, which plain r²SCAN missed by 0.1 to 0.3 eV, three of them too low."}, "notes": ["The barrier is the least energy, above the lowest form of one isolated vacancy, at which the hops that were found join into an endless path. The energy to make the vacancy, its binding to other defects, and zero-point motion are left out.", "The potential's own values and the size corrections come from structures that the learned potential PET-MAD relaxed and DFT didn't. The potential was trained on r²SCAN, and has no notion of charge.", "Each energy has its own size correction, for the strain between the defect and its periodic copies, which the potential finds in a cell of 320 atoms. By a sum over point charges, the charge's interaction with its copies makes the barrier too high by about 0.5 eV divided by the static permittivity, which wasn't calculated.", "Fixed settings of the search for hops, unless a run says otherwise: BFGS relaxes the defect's forms to 0.015 eV/Å or for 150 steps, whichever comes first. A band starts with 5 to 9 images between its ends, and has springs of 1 eV/Å² and the improved tangent. FIRE moves it to 0.3 eV/Å or for 25 steps, and then, with its top image climbing and looser limits for the others, to 0.04 eV/Å or for 80 steps. A band that passes a resting place is split there. A top image that hasn't settled is then moved on its own, by BFGS. A hop is given up if its ends relax to other places, if over 0.12 eV/Å is left on its top image, or if an atom jumps over 2.2 Å between images. In a larger cell BFGS relaxes each form and saddle to 0.01 eV/Å or for 110 steps, with a saddle kept from moving along its band. Any band still running 120 minutes into the search is stopped, and so is any relaxation at 180 minutes.", "Fixed settings of DFT's correction of a hop: it takes up to 10 quasi-Newton steps, which start from the potential's force constants and move no atom over 0.2 Å. They end once the next is predicted to change the energy by under 0.02 eV, or 0.06 after the last that is allowed, and that change is added. A saddle whose first forces reach 0.15 eV/Å (rms) is also tested by a step off it, if any step is left.", "The remaining notes are on the crystal's structure and ground state.", "The gap in r²SCAN+rVV10 is typically 20 to 30% too narrow, by our tests."], "caution": "Some of these results are doubtful; see the notes after them.", "structure": {"cell": {"a": 10.573, "b": 3.605, "c": 4.424}, "sites": [["Ge", "4c", 0.1244, 0.25, 0.1302], ["S", "4c", 0.3476, 0.25, 0.9902]], "relaxed_in": "r²SCAN+rVV10", "starting_structure": "a measured one from the Crystallography Open Database"}, "values": {"barrier_eV": 0.91, "path_crosses_the_crystal": "along b", "hops_calculated_in_DFT": [{"between": "two Ge sites", "length_Å": 3.6, "direction": "along b", "saddle_above_the_lowest_form_eV": 0.91}, {"between": "two Ge sites", "length_Å": 3.9, "direction": "along ⟨122⟩", "saddle_above_the_lowest_form_eV": 0.93}], "neighbours_of_the_moving_ion": {"at_the_limiting_saddle": "2 S at 2.28 to 2.50 Å, 2 more S at 2.74 to 2.93 Å and 3 Ge at 3.17 to 3.50 Å", "nearest_other_atom_there": "S at 3.57 Å", "nearest_S_there_had_they_not_moved": "1.86 to 2.50 Å", "nearest_S_when_it_is_on_its_lattice_site": "3 at 2.43 Å"}, "size_correction_in_the_barrier_eV": -0.03, "by_the_learned_potential_alone": {"barrier_eV": 0.86, "energies_along_the_limiting_hop_without_size_correction_eV": [0.0, 0.13, 0.56, 0.88, 0.84, 0.89, 0.59, 0.13, 0.0], "limiting_hop_bows_by_Å": 0.5}}, "ground_state": {"method": "r²SCAN+rVV10", "program": "dft", "energy_above_hull_meV_per_atom": 20, "magnetic_order": "none"}, "notes_on_the_results": {"notes": ["The supercell has 64 atoms and repeats every 11.4 Å, with the crystal's lattice held. The vacancy is made by removing Ge²⁺, against a uniform background charge, so no polaron goes with it. Ge has covalent bonds here, so a real vacancy may take a lower charge.", "In the potential, and before any correction for the cell's size, the limiting hop has a resting place on the way, 0.05 eV below the saddle.", "On the potential's vacancy and saddle, r²SCAN+rVV10 found forces of 0.10 eV/Å (rms). Relaxing them in r²SCAN+rVV10 moved atoms by up to 0.06 Å. That took 1 step for the vacancy and 1 step for the saddle.", "By the potential alone, on structures that it relaxed and with its size corrections, joining hops into one network in the bc plane takes 0.14 eV more than its own easiest path.", "Joining hops into one network in all three directions takes 1.32 eV, by a calculation that rests partly on structures which only the potential relaxed.", "To the potential this lattice is squeezed, with a mean pressure of 0.7 GPa, which can shift its own values.", "In the supercell the potential has 0.89 eV for the saddle that limits its own easiest path, and on the same structures, with no atom moved, a second potential, PET-OMat, has 0.80 eV.", "The search follows a limited number of forms and hops, and can miss a lower path. Of 6 candidate hops, 4 were followed to a saddle."]}, "run_times": {"this_property": ["The learned potential PET-MAD, relaxations and nudged elastic bands for a vacancy's hops (63 atoms, at least 4 paths, minima and saddles relaxed again with 319 atoms): 8.0 min on 16 vCPUs (Intel Xeon).", "The learned potential PET-MAD, finite-difference Hessian to precondition DFT's steps, 3 runs (63 atoms): 32 to 56 s each on 4 vCPUs, summing to 2.4 min.", "r²SCAN+rVV10 single point, 12 runs (63 atoms, 1 k-point, charged cell): 13 to 24 s each on 4 vCPUs (AMD EPYC), summing to 3.6 min.", "Together these used 2.5 vCPU-hours."]}}